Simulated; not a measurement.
{"formula": "Pd2InSb", "space_group": "P2_1/c", "property": "electric field gradients and quadrupole couplings", "method": {"name": "r²SCAN", "program": "our DFT code", "known_error": "In our tests on 74 crystals, 83 quadrupole couplings of various elements lay typically 10% from the measured ones, and within 25% four times in five, though small ones can be far off."}, "notes": ["The gradients are for atoms at rest. Vzz is the tensor's principal value of largest size. A coupling is the size of eQVzz/h, for the isotope's tabulated quadrupole moment Q (Stone, IAEA, INDC(NDS)-0833, 2021). A site's number counts its element's sites in the structure's order.", "Spin–orbit coupling is left out, which can move the gradients at and beside In and Sb. In our tests it moved some heavy elements' by next to nothing, and Bi's in Bi₂Se₃ by over half."], "caution": "Some of these results are doubtful; see the notes after them.", "structure": {"cell": {"a": 7.891, "b": 6.453, "c": 6.148, "beta": 90.16}, "sites": [["Pd", "4e", 0.1131, 0.1936, 0.4904], ["Pd", "4e", 0.3692, 0.6878, 0.0089], ["In", "4e", 0.3771, 0.1029, 0.1956], ["Sb", "4e", 0.1346, 0.5809, 0.3094]], "relaxed_in": "r²SCAN", "starting_structure": "a calculated one from the Alexandria database"}, "values": {"sites": {"Pd1": {"Vzz_1e21_V_per_m2": 1.45, "asymmetry": 0.53, "isotope": "105Pd", "quadrupole_coupling_size_MHz": 23.1, "highest_NQR_line_MHz": 6.6}, "Pd2": {"Vzz_1e21_V_per_m2": 1.87, "asymmetry": 0.52, "isotope": "105Pd", "quadrupole_coupling_size_MHz": 29.8, "highest_NQR_line_MHz": 8.55}, "In": {"Vzz_1e21_V_per_m2": 7.76, "asymmetry": 0.53, "isotope": "115In", "quadrupole_coupling_size_MHz": 145, "highest_NQR_line_MHz": 23.6}, "Sb": {"Vzz_1e21_V_per_m2": -9.36, "asymmetry": 0.36, "Vzz_axis": "at 14° to its shortest bond (to Pd)", "isotope": "121Sb", "quadrupole_coupling_size_MHz": 123, "highest_NQR_line_MHz": 36.0}}}, "ground_state": {"method": "r²SCAN", "program": "our DFT code", "energy_above_hull_meV_per_atom": 6, "magnetic_order": "none"}, "notes_on_the_results": {"notes": ["By Löwdin's projections, Sb's p orbital along the axis of Vzz holds 1.15 electrons, and the two across it 1.06 each on average. These counts move charge from anions to cations, so they compare only between sites with like neighbours, and to about 0.03 electron. In our tests an imbalance of under 0.2 electron followed the gradient poorly.", "The gradient at Pd1 and Pd2 is what is left of large parts that cancel. In our repeats of gradients over 0.3 × 10²¹ V/m² that passed our other checks, our DFT code's and VASP's sizes differed by over a quarter at 3 of 36 sites of Pd and 12 of 55 of Pt.", "At Pd1, Pd2 and In, a coarser mesh of k-points may change the gradient by up to a quarter, or by 0.04 × 10²¹ V/m² where it is small."]}, "run_times": {"this_property": ["Our DFT code, r²SCAN single point with electric field gradients, 2 runs (16 atoms): 14 s (280 k-points) and 40 s (588 k-points) on 16 vCPUs (AMD EPYC).", "Our DFT code, r²SCAN single point (16 atoms, 280 k-points): 38 s on 16 vCPUs (AMD EPYC).", "Together these used 25 vCPU-minutes."]}}